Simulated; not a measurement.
{"formula": "Ba2LuAg5S6", "space_group": "C2/m", "property": "refractive index and optical absorption", "method": {"name": "r²SCAN by independent particles, moved to HSE06's gap, without excitons, local fields, phonons or spin–orbit coupling", "program": "dft", "known_error": "In our tests on 54 crystals with direct gaps over 1.2 eV, it missed the refractive index measured below the gap by 3% on average, while Abbe numbers were about a quarter too high, and absorption near the edge was often only half the measured."}, "notes": ["The onsets share the error of HSE06's gap. In our tests on 80 compounds of Cu or Ag, HSE06 missed the measured gap by 0.35 eV on average, and was usually too narrow.", "The remaining notes are on the crystal's structure and ground state.", "r²SCAN puts Cu's and Ag's filled d levels too high, so such a compound's gap is typically 0.6 to 1.1 eV too narrow, and can close."], "structure": {"cell": {"a": 13.903, "b": 4.15, "c": 11.226, "beta": 95.41}, "sites": [["Ag", "2a", 0, 0, 0], ["Ag", "4i", 0.0184, 0, 0.2506], ["Ag", "4i", 0.3561, 0, 0.0454], ["Ba", "4i", 0.2551, 0, 0.7015], ["Lu", "2d", 0, 0.5, 0.5], ["S", "4i", 0.1224, 0, 0.454], ["S", "4i", 0.1591, 0, 0.1008], ["S", "4i", 0.4123, 0, 0.2721]], "relaxed_in": "r²SCAN", "starting_structure": "a guess, made by putting other elements into another crystal's structure, and relaxing or resizing it with learned potentials"}, "values": {"refractive_index_at_long_wavelengths": 2.51, "electronic_permittivity": 6.28, "refractive_index_at_589_nm": 2.69, "refractive_index_at_589_nm_by_polarisation": {"along b": 2.63, "at 25° from a": 2.71, "at 31° from c": 2.74}, "birefringence_at_long_wavelengths": 0.101, "birefringence_at_589_nm": 0.111, "abbe_number": null, "onset_of_direct_absorption_at_1_per_μm_eV": 2.54, "onset_above_band_gap_eV": 0.24, "onset_of_direct_absorption_at_10_per_μm_eV": 3.22, "direct_absorption_at_589_nm_per_μm": 0, "efficiency_of_an_ideal_solar_cell_0.5_μm_thick_by_direct_absorption_percent": 10.6}, "ground_state": {"method": "r²SCAN", "program": "dft", "energy_above_hull_meV_per_atom": 0, "magnetic_order": "none"}, "notes_on_the_results": {"notes": ["Every transition is moved up by 0.59 eV, which makes the least direct gap 2.39 eV, as in HSE06. The band gap in HSE06 is 2.30 eV, and without phonons nothing is absorbed between the two.", "The transition across r²SCAN's least direct gap, at Γ, is weak: its Kane energy 2|p|²/m is 0.72 eV, as a mean over polarisations. The first transition at that point whose mean Kane energy is 1 eV or more lies 0.47 eV higher.", "Some polarisation reaches 1 per μm at 2.43 eV, and at 2.85 eV all of them do, a spread of 0.42 eV. The first polarisation lies along b and the last at 30° from a, 90° apart.", "Up to 9 eV, the mean ε₂, smoothed by 0.1 eV, has a peak of 10 at 5.1 eV.", "The mean index rises by 0.2090 from 656 to 486 nm, for an Abbe number of 8.1, which doesn't count, since the crystal absorbs at or near those wavelengths.", "Sunlight (AM1.5G) offers 8.9 mA/cm² above the band gap of 2.30 eV, of which a film 500 nm thick on a mirror, with no reflection at its front, absorbs 5.8 by direct transitions. With only the radiative loss of a perfect absorber with that gap, a film's efficiency would be 10.6%."]}, "run_times": {"this_property": ["HSE06 single point with band energies (14 atoms, 36 k-points, bands at 3 k-points): 48 s on 16 vCPUs (Intel Xeon).", "r²SCAN single point with independent-particle optics (14 atoms, 60 k-points, 164 bands, k·p interpolation between the k-points): 2.1 min on 4 vCPUs (Intel Xeon).", "r²SCAN single point with independent-particle optics (14 atoms, 60 k-points, 1 k-point for the optics, 39 empty bands): 38 s on 4 vCPUs (Intel Xeon).", "Together these used 24 vCPU-minutes."]}}